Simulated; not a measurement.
{"formula": "BaTm2ZnO5", "space_group": "Pnma", "property": "relaxed structure and ground state", "method": {"name": "r²SCAN+D3", "program": "our DFT code", "in_general": "The crystal is relaxed with density functional theory in our DFT code, a plane-wave PAW code, using r²SCAN+D3, with spin. That is r²SCAN, a meta-GGA functional, with the D3(BJ) correction for dispersion forces. DFT starts from a learned potential's guess (PET-MAD or PET-OMat) where that lies near the starting structure, and from the starting structure too where the guess goes far. A few collinear magnetic orders are tried wherever a moment survives, and the relaxation keeps the starting symmetry unless such an order lowers it. All this is at 0 K, for perfectly ordered crystals, without zero-point energy, spin–orbit coupling or a Hubbard U. D3 adds an attraction between pairs of atoms, whose strength goes by their elements and their numbers of neighbours. It is used with Becke–Johnson damping and without its three-body term. D4 has one, but its pair terms differ too, since they depend on charges and have other fitted numbers. In the binding between layers, chains or molecules, that difference outweighed the triples in about half of 38 crystals that we compared. For some elements the pairs' strength can change abruptly with the number of neighbours, which put steps of up to 75 meV per atom in the energies of their measured crystals as we scaled the cells. Such steps turned up with Cr, Mn, Fe, Co, Ni, Ge, Mo, Tc, Ru, Pd, In, Sn, W, Re, Tl and Pb, though seldom with some of them.", "caveats": ["Holding 4f in the core leaves false steps in formation energy. Beyond La's own error against measurement, our sesquioxides in plain r²SCAN are bound too weakly by 0.4 eV for each Pr, 0.25 for Nd and 0.1 for Sm, and too strongly by up to 0.1 for Tb to Er and 0.2 for Tm.", "The steps are smaller in alloys. The energy above competing phases mostly cancels these steps. A frozen 4f shell overstates the lanthanides' contraction. In our r²SCAN tests against measured cells, insulators' volumes were typically 2% too large with Pr or Nd and 1 to 2% too small with Dy to Tm, against 0.5% too large with Y, La or Lu.", "Our PAW files hold the 4f electrons of Tm in the core, as those of a trivalent ion, so its 4f moments and levels are left out unless a method treats that shell by name."]}, "notes": ["Tm is calculated as trivalent, with its 4f electrons held in the core, so their moment and levels are left out. Its PAW file is pslibrary's, regenerated by Quantum ESPRESSO 7.5's atomic code with an added f projector that was set by agreement with VASP.", "Holding 4f in the core leaves false steps in formation energy. Beyond La's own error against measurement, our sesquioxides in plain r²SCAN are bound too weakly by 0.4 eV for each Pr, 0.25 for Nd and 0.1 for Sm, and too strongly by up to 0.1 for Tb to Er and 0.2 for Tm. Gd's and Lu's, with 4f in the valence, are 0.15 and 0.2 too weak on that scale. The steps are smaller in alloys. The energy above competing phases mostly cancels these steps. A frozen 4f shell overstates the lanthanides' contraction. In our r²SCAN tests against measured cells, insulators' volumes were typically 2% too large with Pr or Nd and 1 to 2% too small with Dy to Tm, against 0.5% too large with Y, La or Lu."], "values": {"volume_Å3_per_atom": 13.15, "density_g_per_cm3": 8.71, "formation_energy_eV_per_atom": -3.287, "band_gap_eV": 3.69, "least_direct_gap_eV": 3.69, "magnetic_order_without_4f_moments": "none"}, "structure": {"cell": {"a": 12.13, "b": 5.624, "c": 6.94}, "sites": [["Ba", "4c", 0.1005, 0.25, 0.0783], ["Tm", "4c", 0.2078, 0.25, 0.622], ["Tm", "4c", 0.4256, 0.25, 0.9015], ["Zn", "4c", 0.3487, 0.25, 0.3093], ["O", "4c", 0.3979, 0.25, 0.5791], ["O", "8d", 0.0655, 0.5006, 0.6648], ["O", "8d", 0.2245, 0.5004, 0.3623]], "relaxed_in": "r²SCAN+D3", "starting_structure": "a measured one from the Crystallography Open Database", "before_relaxation": {"space_group": "Pnma", "cell": {"a": 12.254, "b": 5.678, "c": 7.019}, "sites": [["Ba", "4c", 0.1001, 0.25, 0.0765], ["Tm", "4c", 0.2065, 0.25, 0.6208], ["Tm", "4c", 0.4278, 0.25, 0.8963], ["Zn", "4c", 0.3445, 0.25, 0.3092], ["O", "4c", 0.4029, 0.25, 0.61], ["O", "8d", 0.0769, 0.526, 0.672], ["O", "8d", 0.231, 0.501, 0.367]]}}, "measured": ["Measured at an unlisted temperature: a = 12.254 Å, b = 5.678 Å and c = 7.019 Å (Kaduk et al., Journal of Research of the National Institute of Standards and Technology, 1999; COD 1521353). The relaxed volume is 3.1% smaller. In the measured cell, the relaxed fractional coordinates put every atom within 0.23 Å of its measured place."], "notes_on_the_results": {"notes": ["Relaxed BaTm₂ZnO₅: space group Pnma, 36 atoms in the primitive cell, 13.15 Å³ per atom, 8.71 g/cm³", "Neighbours: Ba has 11 O at 2.69 to 3.23 Å and 1 Zn at 3.15 Å. Tm1 and Tm2 have 7 O at 2.25 to 2.33 Å and 1 Zn at 2.76 to 2.98 Å. Zn has 5 O (1 at 1.96, 2 at 2.01 and 2 at 2.10 Å) and 2 Tm at 2.76 and 2.98 Å [ZnO₅ square pyramid]. O1 has 1 Zn at 1.96 Å, 2 Tm at 2.26 and 2.32 Å and 3 Ba (1 at 2.69 and 2 at 2.81 Å). O2 and O3 have 1 Zn at 2.01 to 2.10 Å, 3 Tm at 2.25 to 2.33 Å and 2 Ba at 2.85 to 3.23 Å. The shortest Tm–Tm distance is 3.28 Å, Ba–Tm 3.42 Å and Ba–Ba 3.88 Å.", "DFT ends in this structure both from the starting structure and from a learned potential's guess.", "Formation energy: −3.287 eV per atom, from bcc Ba (space group Im-3m), hcp Tm (space group P6_3/mmc, with weak ferromagnetic 5d moments in r²SCAN+D3), hcp Zn (space group P6_3/mmc) and O₂ molecules.", "Magnetism: no moments survive from a start with parallel spins. Tm's 4f moment is left out, since its 4f electrons are held in the core.", "Band gap (r²SCAN+D3): 3.69 eV, direct, at Γ."]}, "run_times": {"this_calculation": ["The learned potential PET-OMat, first guess at the structure, which DFT may not use (36 atoms): 8 s on 4 vCPUs (Intel Xeon).", "Our DFT code, r²SCAN+D3 single point, 3 runs (36 atoms): from 17 s to 31 s (both of those: 24 k-points, spin-polarised) on 16 vCPUs, summing to 75 s.", "Our DFT code, r²SCAN+D3 relaxation, 2 runs (36 atoms): 26 s (18 k-points, 6 steps) and 28 s (24 k-points, 5 steps) on 16 vCPUs (Intel Xeon).", "Our DFT code, r²SCAN+D3 single point with band energies (36 atoms, 24 k-points, bands at 60 k-points): 24 s on 16 vCPUs (Intel Xeon).", "Our DFT code, r²SCAN+D3 single point with band energies (36 atoms, 24 k-points, bands at 4 k-points): 27 s on 4 vCPUs (Intel Xeon).", "s-dftd3, D3 dispersion energies at several volumes (36 atoms): 1 s on 4 vCPUs (AMD EPYC).", "Together these used 43 vCPU-minutes."]}}